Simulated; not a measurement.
{"material": "amorphous La₆₆Si₁₅Hf₁₃Ba₆ oxide", "family": "amorphous high-κ oxides", "design": {"base": "La", "second": "Si", "second_percent": 15, "third": "Ba", "third_percent": 6, "fourth": "Hf", "fourth_percent": 13, "nitrogen": 0}, "nominal_atomic_percent": {"Ba": 2.3, "Hf": 4.98, "La": 25.29, "O": 61.69, "Si": 5.75}, "method": "One cell of this glass, which learned potentials quenched from the melt and DFT then relaxed. One cell's values scatter about the glass's. Springs kept the hot anions from pairing. So fast a quench leaves more disorder than a real glass has, and the composition may really crystallise or unmix. VASP then calculated the cells in r²SCAN+rVV10 at one k-point, without spin. A cell counts as relaxed if no force is over 0.15 eV/Å. A learned potential proposes how the ions follow a strain or a field, and directions in which it slides are pinned. That can leave one cell's modulus a fifth too high. The moduli are Voigt's averages, an upper bound. Neighbours are counted within 1.32 times the cation's usual distance to its three nearest anions, and their means are over the cations. The mean bond length averages each kind of bond's median. The formation energy is from the elements' crystals and molecules, whose runs had their own cutoff and k-meshes, with no correction. The electrons' responses are plain r²SCAN's. The spectrum is of independent electrons on a finer mesh, with the empty bands raised by HSE06's shift. Tauc's line is fitted where α is 30,000 to 200,000 per cm, and no gap is given where it ends well below the cells' lowest transitions. The index is at 633 nm, from ε∞ in a finite field, with that spectrum's dispersion.", "check_against_measurements": {"summary": "Against measurements on dense films and bulk glasses of oxides and oxynitrides, this method's mean error, and its root-mean-square error in a change, were: density 1% low and 5% (45 cases); Young's modulus 18% low and 21% (29 cases); index 1% high and 3% (34 cases); dielectric constant κ 3% low and 37% (76 cases); Tauc gap 13% low and 23% (31 cases, and 1 with no value). Over amorphous materials of all sorts, they were 1% high and 2% for 50 bond lengths, and 1% high and 13% for 53 coordination numbers. No formation energy or thermal conductivity was compared.", "properties": {"density": {"bar": "met", "least_change_taken_as_resolved": "12%"}, "Young's modulus": {"bar": "missed, with an error in a change of 21% (23% among films), against a bar of 11% and 64% for predicting no change", "least_change_taken_as_resolved": "26%"}, "refractive index": {"bar": "missed, with an error in a change of 4.1% among films, against a bar of 3.5% and 19% for predicting no change", "least_change_taken_as_resolved": "7%"}, "dielectric constant κ": {"bar": "missed, with an error in a change of 37% (45% among films), against a bar of 15% and 90% for predicting no change", "least_change_taken_as_resolved": "57%"}, "Tauc gap": {"bar": "missed, with an error in a change of 23%, against a bar of 9% and 39% for predicting no change", "least_change_taken_as_resolved": "26%"}, "mean bond length": {"bar": "missed, with an error in a change of 2.7% among films, against a bar of 2% and 22% for predicting no change", "least_change_taken_as_resolved": "4%"}, "mean coordination number": {"bar": "missed, with an error in a change of 13% (15% among films), against a bar of 10% and 69% for predicting no change", "least_change_taken_as_resolved": "17%"}}}, "known_limit": "In the comparison with measurements, five of nine films with much La or Zr had a calculated κ of 1.6 to 1.8 times the measured one, though two of LaLuO₃ had a third too little. So a rise in κ that comes from adding either may not be real.", "atoms_in_the_cell": {"Ba": 2, "Hf": 5, "La": 26, "O": 63, "Si": 6}, "density_g_per_cm3": 6.134, "youngs_modulus_gpa": 75.307, "mean_coordination": 6.128, "mean_bond_length_angstrom": 2.368, "formation_energy_ev_per_atom": -3.616, "static_dielectric_constant": 21.357, "refractive_index": 1.985, "tauc_gap_ev": 5.316, "bulk_modulus_gpa": 77.914, "shear_modulus_gpa": 28.123, "electronic_dielectric_constant": 3.834, "hse06_gap_between_levels_at_gamma_ev": 4.754, "failures": [], "structure_from_the_learned_potential": {"cubic_cell_side_angstrom": 11.803, "positions_angstrom": {"Ba": [[5.62, 9.51, 7.724], [3.056, 7.046, 9.496]], "Hf": [[8.671, 4.019, 9.88], [6.62, 9.344, 3.885], [3.69, 3.681, 11.328], [9.637, 3.378, 1.69], [2.54, 3.783, 6.726]], "La": [[0.491, 9.194, 0.667], [8.173, 6.99, 6.09], [0.992, 1.221, 1.087], [11.088, 6.161, 7.742], [3.51, 3.029, 3.361], [10.719, 8.923, 4.47], [11.649, 4.789, 4.126], [9.645, 11.726, 7.243], [9.423, 0.292, 3.411], [9.896, 8.784, 9.432], [1.668, 9.298, 7.203], [5.668, 4.062, 7.855], [3.666, 7.274, 1.419], [5.818, 0.977, 5.616], [8.951, 3.162, 5.8], [6.744, 5.305, 0.793], [6.207, 1.076, 1.835], [0.076, 5.419, 11.667], [3.199, 0.392, 8.578], [9.417, 0.319, 11.598], [6.58, 9.417, 0.345], [4.511, 6.56, 5.607], [0.198, 2.808, 9.012], [3.22, 10.945, 3.719], [6.136, 1.28, 10.124], [0.807, 1.04, 5.541]], "O": [[10.565, 0.744, 9.478], [5.652, 8.372, 2.429], [1.777, 1.027, 3.352], [1.791, 3.618, 4.873], [5.403, 10.559, 4.915], [10.903, 2.501, 0.37], [5.544, 2.877, 0.292], [0.845, 4.607, 7.414], [8.55, 1.636, 1.653], [7.99, 4.511, 2.735], [2.956, 6.778, 3.798], [7.433, 10.886, 2.78], [1.827, 4.159, 10.533], [6.939, 5.236, 10.032], [8.661, 6.767, 8.741], [10.574, 4.586, 9.598], [10.319, 8.178, 6.653], [4.391, 2.924, 9.545], [0.561, 7.692, 8.783], [2.174, 10.955, 0.677], [8.466, 8.724, 4.459], [4.671, 11.024, 1.525], [6.811, 2.649, 4.088], [4.392, 3.04, 6.031], [8.018, 3.732, 7.938], [0.392, 11.232, 8.017], [9.989, 5.345, 5.65], [4.575, 1.105, 3.595], [4.2, 11.766, 10.851], [3.695, 5.217, 7.514], [3.552, 7.961, 6.928], [6.195, 8.022, 5.457], [11.528, 10.358, 10.5], [5.531, 0.515, 7.943], [8.995, 9.51, 11.702], [10.338, 8.584, 2.028], [2.064, 8.771, 2.446], [8.244, 0.832, 5.654], [8.302, 2.158, 10.265], [10.26, 2.725, 3.641], [6.933, 5.0, 5.242], [4.352, 5.524, 11.716], [10.745, 2.103, 6.859], [6.259, 6.495, 7.823], [11.111, 4.813, 1.948], [2.608, 11.515, 5.996], [3.217, 9.988, 8.687], [8.775, 4.442, 0.107], [7.067, 11.665, 11.683], [2.759, 2.931, 1.159], [10.471, 7.431, 11.52], [10.959, 11.57, 1.613], [1.248, 0.807, 10.17], [1.601, 9.048, 4.859], [8.008, 7.397, 1.014], [8.494, 10.214, 8.509], [5.395, 4.754, 3.029], [4.03, 9.138, 11.689], [6.559, 7.927, 10.079], [1.903, 2.11, 7.526], [10.867, 11.213, 5.139], [0.353, 7.063, 3.803], [1.638, 7.113, 0.204]], "Si": [[7.087, 6.682, 9.22], [9.416, 8.147, 0.767], [6.753, 4.246, 3.792], [0.11, 11.618, 9.569], [3.723, 10.735, 0.216], [1.754, 7.864, 3.779]]}}, "structure_relaxed_by_dft": {"cubic_cell_side_angstrom": 11.725, "positions_angstrom": {"Ba": [[5.543, 9.522, 7.619], [3.309, 7.038, 9.627]], "Hf": [[8.615, 4.087, 9.701], [6.628, 9.253, 3.894], [3.615, 3.623, 11.319], [9.602, 3.392, 1.64], [2.447, 3.894, 6.588]], "La": [[0.577, 9.111, 0.69], [8.1, 6.902, 6.176], [0.983, 1.218, 1.158], [11.187, 5.986, 7.613], [3.676, 3.232, 3.354], [10.672, 8.813, 4.585], [11.717, 4.779, 4.081], [9.385, 11.627, 7.128], [9.476, 0.221, 3.312], [9.726, 8.69, 9.356], [1.596, 8.994, 7.435], [5.557, 3.954, 7.851], [3.709, 7.172, 1.551], [5.581, 1.027, 5.534], [8.892, 3.185, 5.685], [6.757, 5.414, 0.734], [6.166, 1.056, 1.89], [0.133, 5.435, 11.495], [3.13, 0.516, 8.458], [9.316, 0.358, 11.516], [6.52, 9.4, 0.406], [4.454, 6.476, 5.687], [11.677, 2.497, 9.22], [3.17, 10.844, 3.678], [6.088, 1.353, 10.117], [0.817, 1.017, 5.574]], "O": [[10.438, 0.175, 9.395], [5.631, 8.32, 2.434], [1.372, 0.51, 3.374], [1.749, 3.24, 4.732], [5.429, 10.52, 4.859], [10.793, 2.441, 0.218], [5.443, 2.79, 0.369], [1.143, 5.352, 6.245], [8.494, 1.652, 1.669], [7.973, 4.486, 2.678], [2.891, 6.629, 3.852], [7.456, 10.728, 2.703], [1.731, 3.953, 10.505], [6.747, 5.081, 9.956], [8.569, 6.593, 8.865], [10.562, 4.52, 9.464], [10.41, 8.118, 6.893], [4.304, 2.861, 9.555], [0.795, 7.208, 8.88], [2.18, 10.897, 0.686], [8.439, 8.692, 4.626], [4.669, 10.925, 1.502], [6.37, 2.786, 3.871], [4.294, 3.322, 5.855], [7.949, 3.914, 7.758], [0.632, 11.266, 7.829], [9.937, 5.364, 5.55], [4.34, 1.133, 3.473], [4.193, 11.672, 10.729], [3.629, 5.128, 7.679], [3.57, 7.908, 7.002], [6.127, 7.933, 5.433], [0.141, 9.787, 10.06], [5.496, 0.846, 7.855], [8.964, 9.523, 11.594], [10.268, 8.733, 2.102], [2.153, 8.74, 2.554], [8.071, 0.927, 5.512], [8.379, 2.171, 9.949], [10.239, 2.687, 3.581], [6.917, 5.017, 5.168], [4.307, 5.453, 11.683], [10.538, 2.094, 6.972], [6.165, 6.511, 7.821], [11.127, 4.725, 1.845], [2.946, 0.147, 5.968], [3.17, 10.023, 8.631], [8.717, 4.429, 0.033], [7.007, 11.628, 11.599], [2.684, 2.977, 1.277], [10.453, 7.46, 11.539], [10.888, 11.48, 1.416], [1.15, 0.633, 10.189], [1.592, 8.91, 5.014], [8.005, 7.445, 1.111], [8.234, 9.93, 8.235], [5.398, 5.083, 2.92], [4.009, 9.049, 11.61], [6.44, 7.731, 10.222], [1.671, 2.436, 7.62], [10.678, 11.106, 5.196], [0.312, 7.085, 3.664], [1.699, 7.054, 0.316]], "Si": [[6.959, 6.575, 9.239], [9.398, 8.218, 0.832], [6.676, 4.373, 3.684], [0.226, 11.257, 9.416], [3.713, 10.655, 0.185], [1.747, 7.797, 3.841]]}}, "run_times": ["melt and quench on the learned potential PET-MAD-S 1.6 (with VASP's single points, to correct its pressure), 6 runs (96 to 104 atoms): 8,862 to 11,194 s each on 4 vCPUs (AMD EPYC).", "r²SCAN+rVV10 relaxation in VASP, 6 runs (96 to 104 atoms): 633 to 12,178 s each on 16 vCPUs (AMD EPYC, Intel Xeon).", "r²SCAN response to a field in VASP, 4 runs (102 to 104 atoms): 2,116 to 5,273 s each on 16 vCPUs (AMD EPYC, Intel Xeon).", "r²SCAN+rVV10 force constants in VASP, 4 runs (102 to 104 atoms): 1,206 to 1,996 s each on 16 vCPUs (AMD EPYC).", "r²SCAN+rVV10 elastic constants in VASP, 6 runs (96 to 104 atoms): 1,924 to 6,174 s each on 16 vCPUs (AMD EPYC, Intel Xeon).", "HSE06 levels in VASP, 4 runs (102 to 104 atoms): 374 to 715 s each on 16 vCPUs (AMD EPYC, Intel Xeon).", "r²SCAN optical spectrum in VASP, 4 runs (102 to 104 atoms): 1,755 to 2,282 s each on 16 vCPUs (AMD EPYC)."]}